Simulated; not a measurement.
{"formula": "MgZn2Br6", "space_group": "C2/c", "property": "refractive index and optical absorption", "method": {"name": "r²SCAN+rVV10 by independent particles, moved to HSE06's gap, without excitons, local fields, phonons or spin–orbit coupling", "program": "dft", "known_error": "In our tests on 54 crystals with direct gaps over 1.2 eV, it missed the refractive index measured below the gap by 3% on average, while Abbe numbers were about a quarter too high, and absorption near the edge was often only half the measured."}, "notes": ["The onsets rest on HSE06's gap, which is too narrow in such halides, and leave out excitons, which lower a real edge and so take back part of that error. In our tests on five, that gap lay from 1.5 eV under the measured edge of absorption to 0.3 above it.", "The remaining notes are on the crystal's structure and ground state.", "The gap of a halide in r²SCAN+rVV10 is typically 25 to 35% too narrow, by our tests."], "caution": "Some of these results are doubtful; see the notes after them.", "structure": {"cell": {"a": 12.689, "b": 11.53, "c": 6.79, "beta": 100.57}, "sites": [["Mg", "4e", 0, 0.1042, 0.25], ["Zn", "8f", 0.1868, 0.4169, 0.3184], ["Br", "8f", 0.115, 0.0793, 0.6227], ["Br", "8f", 0.128, 0.2489, 0.1229], ["Br", "8f", 0.1239, 0.4117, 0.6303]], "relaxed_in": "r²SCAN+rVV10", "starting_structure": "a calculated one from the Alexandria database"}, "values": {"refractive_index_at_long_wavelengths": 1.9, "electronic_permittivity": 3.62, "refractive_index_at_589_nm": 1.95, "refractive_index_at_589_nm_by_polarisation": {"nearly perpendicular to the bc plane": 1.94, "along b": 1.95, "at 10° from c": 1.95}, "birefringence_at_long_wavelengths": 0.012, "birefringence_at_589_nm": 0.011, "abbe_number": 30, "onset_of_direct_absorption_at_1_per_μm_eV": 4.39, "onset_above_band_gap_eV": 0.11, "onset_of_direct_absorption_at_10_per_μm_eV": 5.43, "direct_absorption_at_589_nm_per_μm": 0, "efficiency_of_an_ideal_solar_cell_0.5_μm_thick_by_direct_absorption_percent": 0.0}, "ground_state": {"method": "r²SCAN+rVV10", "program": "dft", "energy_above_hull_meV_per_atom": 34, "magnetic_order": "none"}, "notes_on_the_results": {"notes": ["Every transition is moved up by 0.69 eV, which makes the least direct gap 4.28 eV, as in HSE06. That is also its band gap.", "The transition across r²SCAN+rVV10's least direct gap, at Γ, is allowed: its Kane energy 2|p|²/m is 2.20 eV, as a mean over polarisations. Another strong transition lies only 0.15 eV higher, and isn't counted.", "Some polarisation reaches 1 per μm at 4.29 eV, and at 4.60 eV all of them do, a spread of 0.31 eV. The first polarisation lies at 25° from a and the last at 15° from c, 90° apart.", "Up to 11 eV, the mean ε₂, smoothed by 0.1 eV, has a peak of 5.9 at 8.7 eV.", "Spin–orbit coupling, which is left out, narrows the least direct gap by 0.13 eV, and may move the onsets by as much.", "The remaining notes are on the crystal's structure and ground state.", "The crystal's relaxation moved far from the starting structure."]}, "run_times": {"this_property": ["HSE06 single point with band energies (18 atoms, 12 k-points, bands at 5 k-points): 16 s on 16 vCPUs (Intel Xeon).", "r²SCAN+rVV10 single point with independent-particle optics (18 atoms, 36 k-points, 164 bands, k·p interpolation between the k-points): 2.6 min on 4 vCPUs (Intel Xeon).", "r²SCAN+rVV10 single point with independent-particle optics (18 atoms, 36 k-points, 1 k-point for the optics, 43 empty bands): 71 s on 4 vCPUs (Intel Xeon).", "Together these used 20 vCPU-minutes."]}}